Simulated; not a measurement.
{"formula": "HgCdTeS", "space_group": "R3m", "property": "band gap", "method": {"name": "HSE06, without phonons or spin–orbit coupling, but for the values that name the coupling", "program": "dft"}, "notes": ["The change that spin–orbit coupling makes to the gap is from HSE06 made self-consistent with it.", "In our tests on 16 gaps under 4 eV, HSE06 with the coupling was 0.2 eV narrower than measured on average, and it can be 1 eV narrower in an ionic crystal."], "caution": "Some of these results are doubtful; see the notes after them.", "values": {"band_gap_eV": 0.31, "gap_type": "direct", "valence_top_at": "Γ", "conduction_bottom_at": "Γ", "least_direct_gap_eV": 0.31, "band_gap_with_spin_orbit_eV": 0.0}, "structure": {"cell": {"a": 4.377, "c": 21.51}, "sites": [["Hg", "3a", 0, 0, 0], ["Cd", "3a", 0, 0, 0.482], ["Te", "3a", 0, 0, 0.6137], ["S", "3a", 0, 0, 0.1185]], "relaxed_in": "r²SCAN+rVV10", "starting_structure": "a calculated one from the Alexandria database"}, "ground_state": {"method": "r²SCAN+rVV10", "program": "dft", "energy_above_hull_meV_per_atom": 85, "band_gap_eV": 0.0, "band_gap_with_spin_orbit_eV": 0.0, "magnetic_order": "none"}, "notes_on_the_results": {"notes": ["With the coupling, any gap is under 0.05 eV.", "The remaining notes are on the crystal's structure and ground state.", "The ground state's bands, in r²SCAN+rVV10, touch or overlap only slightly, and that functional can close a real gap."], "on_the_method": {"known_error": "In our tests on 27 semiconductors to which it gave under 1 eV, HSE06 missed the measured gap by 0.2 eV on average."}}, "run_times": {"this_property": ["HSE06 single point with band energies, 3 runs (4 atoms, 108 k-points): from 6 s to 29 s (both of those: bands at 3 k-points) on 16 vCPUs, summing to 49 s.", "HSE06+SOC single point with band energies (4 atoms, 108 k-points, bands at 1 k-point): 93 s on 16 vCPUs (AMD EPYC).", "Together these used 38 vCPU-minutes."]}}